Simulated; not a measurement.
{"title": "H₂O(g) → OH* + H*, at an adatom and the nearest rest atom (bare Ga and bare Ga) on GaN(0001)-2×2 with Ga adatoms", "sort": "dissociative adsorption", "process": "epitaxy on GaN from the vapour, or its doping, pretreatment or contamination", "equation": "H₂O(g) → OH* + H*", "surface": "GaN(0001)-2×2 with Ga adatoms: the face that ends in Ga, with one adatom over a second-layer atom (the T4 site) and one rest atom in each 2×2 unit. It is clean. The site is an adatom and the nearest rest atom (Ga and Ga), which are bare. In the equation, * marks a group on the surface.", "molecules": ["water"], "series": [{"series": "dissociative adsorption, as the reaction changes (crystal: GaN; face: (0001)-2×2 with metal adatoms; cover of the other sites: none; at an adatom and the nearest rest atom (bare Ga and bare Ga))", "what_changes": "the reaction", "here": "H₂O(g) → OH* + H*"}, {"series": "dissociative adsorption, as the crystal changes (reaction: H₂O(g) → OH* + H*; face: (0001)-2×2 with metal adatoms; cover of the other sites: none; site: an adatom and the nearest rest atom)", "what_changes": "the crystal", "here": "GaN, at an adatom and the nearest rest atom (bare Ga and bare Ga)"}, {"series": "dissociative adsorption, as the face changes (reaction: H₂O(g) → OH* + H*; crystal: GaN; cover of the other sites: none)", "what_changes": "the face", "here": "(0001)-2×2 with metal adatoms, at an adatom and the nearest rest atom (bare Ga and bare Ga)"}], "method": {"slab": "The slab has 8 atomic layers, and was built at the bulk's r²SCAN+rVV10 lattice constants. Its lowest two layers are held, as is the underside's ending of H on three dangling bonds in four and BF₃ on the fourth. The top's reconstruction and cover were chosen, and weren't tested against others. For this record DFT relaxed all but the 45 held atoms of the slab's 120 (Ga₅₁B₃N₄₈H₉F₉), in a periodic cell of 11.01 by 11.01 Å at 120° (1.05 nm²) that is 27.5 Å high.", "dft": "Plane-wave PAW DFT in our DFT code, with a cutoff of 570 eV (around which the plane waves fade out), a 2×2 mesh of k-points shifted from Γ by 0.5 and 0.5 of a step, Gaussian smearing of 0.02 eV and a dipole correction. Each gas is one molecule in a box, at the same cutoff. Structures were converged on r²SCAN+rVV10's own forces, to 0.03 eV/Å unless a doubt says otherwise, by our optimiser, in which a learned potential only chooses the next point. Each energy is then a single point with a search for lower electronic states, magnetic ones included. The values in HSE06-D3(BJ), rev-vdW-DF2 and RPBE are such single points on r²SCAN+rVV10's structures, and not those methods' own minima or saddles. RPBE has no dispersion term, so can put a state that dispersion binds, as it does a large adsorbed molecule, far too high.", "search": "Paths were searched with the potential PET-MAD (PET-MAD-S 1.6, learned from r²SCAN without spin), with D3(BJ) added. From 2 choices of reacting atoms it relaxed 98 poses with the bonds half made, tried to climb from 4 of them to saddles, and drove the bonds from 10 other starts, and found 9 paths, repeats included. The choices were of these sorts: OH goes to the Ga adatom and H to the Ga rest atom; OH goes to the Ga rest atom and H to the Ga adatom. 3 of the lowest paths were then tried in DFT. The record gives one that runs downhill from the gas if there is one, and otherwise the lowest, preferring those without side reactions. Each saddle has a negative curvature in DFT, and was followed down on both sides. A lower path, or another reaction altogether, may exist. Any barrier between the gas and the path's start wasn't searched for in DFT.", "zero_point_terms": "They are harmonic, from the vibrations of 11 atoms at and around the reacting bonds, with all the others held. Each is for r²SCAN+rVV10's own states, and needn't suit a method whose value is between others.", "warnings": "The optimiser's points go through the program's interface for dynamics, which can warn of a trajectory's energy whenever the search jumps to an unrelated structure. A real change of electronic state at a given structure shows against its single point, and is then listed as a doubt."}, "known_errors": ["This sort of step missed our check against measurements. Against 3 measured activation energies of hydrides' and HCl's sticking on Si(001) and Ge(001), with zero-point terms added and the lowest of our mechanisms for each, r²SCAN+rVV10 was off by 0.33 eV on average (98% of their mean size), and too low in each. On the same structures the error was 0.26 eV (77%) in HSE06-D3(BJ), 0.21 eV (62%) in rev-vdW-DF2, 0.19 eV (57%) in RPBE. An apparent activation energy of sticking is only a rough measure of the saddle's energy from the gas.", "In 94 random steps of this kind, a second search with two to four times the tries found a path more than 0.1 eV lower, or one with no barrier, in 6, where barriers averaged 1.0 eV. Six slower ones hadn't ended, and neither search can find a mechanism that wasn't among its routes.", "On our structures, mostly of non-metals, VASP's single points repeated 133 of r²SCAN+rVV10's barriers to 0.008 eV on average (1% of their mean size), and 159 reaction energies to 0.012 eV (1%). A finer k-mesh moved such values by under 0.01 eV on average (under 1%), and by 0.17 eV at most.", "Energies are electronic ones, extrapolated to no smearing, with no zero-point, thermal or entropy terms and no spin–orbit coupling. They hold for this slab and coverage, and the slab's size wasn't varied for this case."], "reacting_bonds": {"site_and_mechanism": "OH goes to the Ga rest atom and H to the Ga adatom", "bonds_to_form": ["O121–Ga3", "H122–Ga119"], "bonds_to_break": ["O121–H122"]}, "outcome": "One saddle was found on the path.", "values": [{"quantity": "barrier", "definition": "The energy of the saddle less that of the path's start.", "eV": {"r²SCAN+rVV10": 0.65, "HSE06-D3(BJ)": 0.73, "rev-vdW-DF2": 0.59, "RPBE": 0.64}, "agreement": "The slab's 3 methods with dispersion span 0.14 eV, or 22% of r²SCAN+rVV10's value.", "zero_point_term_to_add_eV": {"r²SCAN+rVV10": -0.17}}, {"quantity": "saddle's energy from the gas", "definition": "The energy of the saddle less that of the reactants apart. It's negative where the saddle lies below the gas's level.", "eV": {"r²SCAN+rVV10": -0.74, "HSE06-D3(BJ)": -0.59, "rev-vdW-DF2": -0.55, "RPBE": -0.02}, "agreement": "The slab's 3 methods with dispersion agree on the sign, and span 0.19 eV, or 26% of r²SCAN+rVV10's value.", "zero_point_term_to_add_eV": {"r²SCAN+rVV10": -0.07}}, {"quantity": "reverse barrier", "definition": "The energy of the saddle less that of the path's end.", "eV": {"r²SCAN+rVV10": 1.01, "HSE06-D3(BJ)": 1.05, "rev-vdW-DF2": 0.94, "RPBE": 0.97}, "agreement": "The slab's 3 methods with dispersion span 0.11 eV, or 11% of r²SCAN+rVV10's value.", "zero_point_term_to_add_eV": {"r²SCAN+rVV10": -0.05}}, {"quantity": "adsorption energy", "definition": "The energy of the path's start less that of the reactants apart. It's negative where the gas binds, before it reacts. Only places near the reacting sites were searched.", "eV": {"r²SCAN+rVV10": -1.39, "HSE06-D3(BJ)": -1.32, "rev-vdW-DF2": -1.14, "RPBE": -0.66}, "agreement": "The slab's 3 methods with dispersion agree on the sign, and span 0.25 eV, or 18% of r²SCAN+rVV10's value. RPBE, without dispersion, has the same sign as r²SCAN+rVV10.", "zero_point_term_to_add_eV": {"r²SCAN+rVV10": 0.1}}, {"quantity": "reaction energy", "definition": "The energy of the path's end less that of the reactants apart. It's negative where the step releases energy. The product is the minimum in which this path ends, and may not be the lowest.", "eV": {"r²SCAN+rVV10": -1.75, "HSE06-D3(BJ)": -1.64, "rev-vdW-DF2": -1.48, "RPBE": -0.99}, "agreement": "The slab's 3 methods with dispersion agree on the sign, and span 0.27 eV, or 15% of r²SCAN+rVV10's value. RPBE, without dispersion, has the same sign as r²SCAN+rVV10.", "zero_point_term_to_add_eV": {"r²SCAN+rVV10": -0.02}}], "rate_constants": {"about": "log₁₀ of rates in s⁻¹ over one saddle at one site, by harmonic transition-state theory. Each takes its method's energies, and r²SCAN+rVV10's quantum vibrations of the atoms that the zero-point terms cover, with those under 50 cm⁻¹ raised to that. The spread is that of the methods with dispersion. It isn't the whole error, since tunnelling, other paths, anharmonic motion and the other atoms' entropy are left out. None is given where a barrier is too low for the theory, or from a molecule that the method binds by under 3kT. They haven't been checked against measurements, and aren't rates of growth or etching.", "tables": [{"of": "From the gas over the saddle. It's for a free site and an ideal gas at 1 Torr, and holds while adsorbed molecules mostly desorb again. None is given where they would mostly fill the site.", "rates": [{"celsius": 900, "log10_per_second": {"r²SCAN+rVV10": null, "HSE06-D3(BJ)": null, "rev-vdW-DF2": 4.8, "RPBE": 2.5}}, {"celsius": 1100, "log10_per_second": {"r²SCAN+rVV10": null, "HSE06-D3(BJ)": 4.7, "rev-vdW-DF2": 4.5, "RPBE": 2.6}}]}, {"of": "From the path's start over the saddle. The molecule can desorb instead, so this doesn't rank gases by how readily they react.", "rates": [{"celsius": 700, "log10_per_second": {"r²SCAN+rVV10": 10.1, "HSE06-D3(BJ)": 9.7, "rev-vdW-DF2": 10.4, "RPBE": 10.1}, "spread_in_decades": 0.7}, {"celsius": 900, "log10_per_second": {"r²SCAN+rVV10": 10.6, "HSE06-D3(BJ)": 10.2, "rev-vdW-DF2": 10.8, "RPBE": 10.6}, "spread_in_decades": 0.6}, {"celsius": 1100, "log10_per_second": {"r²SCAN+rVV10": 10.9, "HSE06-D3(BJ)": 10.6, "rev-vdW-DF2": 11.1, "RPBE": 11.0}, "spread_in_decades": 0.5}]}, {"of": "Backwards from the path's end over the saddle.", "rates": [{"celsius": 700, "log10_per_second": {"r²SCAN+rVV10": 7.5, "HSE06-D3(BJ)": 7.3, "rev-vdW-DF2": 7.9, "RPBE": 7.8}, "spread_in_decades": 0.6}, {"celsius": 900, "log10_per_second": {"r²SCAN+rVV10": 8.4, "HSE06-D3(BJ)": 8.2, "rev-vdW-DF2": 8.7, "RPBE": 8.6}, "spread_in_decades": 0.5}, {"celsius": 1100, "log10_per_second": {"r²SCAN+rVV10": 9.0, "HSE06-D3(BJ)": 8.9, "rev-vdW-DF2": 9.3, "RPBE": 9.2}, "spread_in_decades": 0.4}]}]}, "states": {"about": "All of these are r²SCAN+rVV10's, unless a key names another method. An atom's number is its place in the cell, and a bonded neighbour is any atom within about 1.3 times the sum of the covalent radii, which at a saddle can be a mere contact. Energies count from the surface before the step, with any arriving gas far away. An imaginary wavenumber is from DFT's curvature along a direction that the optimiser's model gave, so its size is a lower limit. Stiff vibrations are the harmonic ones above 1300 cm⁻¹, of the atoms around the reacting bonds alone. A slab's gap and edges are those of the whole thin slab at its k-points, surface states and underside included, so they aren't the material's own. Those points omit Γ, so they can overstate even the slab's gap, and serve only to compare states. Where a molecule has no bound empty level, its LUMO is a state of its box. The dipole is the whole cell's, and is positive where its positive end is on top.", "in_order": [{"state": "the surface before the step", "is": "a minimum", "bonded_neighbours_Å": {"Ga3": "N17 1.89, N13 1.89, N15 1.89", "Ga119": "Ga4 2.45, Ga6 2.45, Ga1 2.45"}, "bader_charges_e": {"Ga3": 1.59, "Ga119": 0.02}, "gap_eV": {"r²SCAN+rVV10": 1.21, "HSE06-D3(BJ)": 1.7}, "band_edges_from_the_vacuum_eV": {"r²SCAN+rVV10": {"highest_filled": -4.92, "lowest_empty": -3.71}, "HSE06-D3(BJ)": {"highest_filled": -5.01, "lowest_empty": -3.32}}, "dipole_e_Å": 1.11}, {"state": "the arriving gas", "is": "a molecule of H₂O", "lengths_Å": {"O121–H122": 0.96}, "stiff_vibrations_per_cm": [1642, 3812, 3915], "bonded_neighbours_Å": {"O121": "H122 0.96, H123 0.96", "H122": "O121 0.96"}, "bader_charges_e": {"O121": -1.14, "H122": 0.57}, "homo_lumo_gap_eV": {"r²SCAN+rVV10": 7.22, "HSE06-D3(BJ)": 7.97}}, {"state": "the path's start", "is": "a minimum", "energy_eV": -1.39, "lengths_Å": {"O121–Ga3": 2.01, "H122–Ga119": 2.67, "O121–H122": 0.98}, "stiff_vibrations_per_cm": [1560, 3347, 3379], "bonded_neighbours_Å": {"Ga3": "N13 1.91, N15 1.92, N17 1.93, O121 2.01", "Ga119": "Ga4 2.44, Ga1 2.46, Ga6 2.48", "O121": "H122 0.98, H123 0.99, Ga3 2.01", "H122": "O121 0.98"}, "bader_charges_e": {"Ga3": 1.71, "Ga119": -0.07, "O121": -1.22, "H122": 0.59, "sum over the atoms from the gas": -0.04}, "gap_eV": {"r²SCAN+rVV10": 1.23, "HSE06-D3(BJ)": 1.72}, "dipole_e_Å": 1.24}, {"state": "the saddle", "is": "a saddle", "energy_eV": -0.74, "lengths_Å": {"O121–Ga3": 1.9, "H122–Ga119": 1.98, "O121–H122": 1.44}, "angles_deg": {"H122–O121–Ga3": 100, "O121–H122–Ga119": 137}, "imaginary_wavenumber_per_cm": 1188, "stiff_vibrations_per_cm": [3647], "bonded_neighbours_Å": {"Ga3": "O121 1.90, N15 1.94, N13 1.94, N17 1.96", "Ga119": "H122 1.98, Ga1 2.43, Ga4 2.46, Ga6 2.61", "O121": "H123 0.97, Ga3 1.90", "H122": "Ga119 1.98"}, "bader_charges_e": {"Ga3": 1.73, "Ga119": 0.11, "O121": -1.18, "H122": 0.02, "sum over the atoms from the gas": -0.6}, "gap_eV": {"r²SCAN+rVV10": 1.21, "HSE06-D3(BJ)": 1.69}, "dipole_e_Å": 1.17}, {"state": "the path's end", "is": "a minimum", "energy_eV": -1.75, "lengths_Å": {"O121–Ga3": 1.81, "H122–Ga119": 1.83, "O121–H122": 3.08}, "stiff_vibrations_per_cm": [1374, 3797], "bonded_neighbours_Å": {"Ga3": "O121 1.81, N15 1.96, N13 1.96, N17 1.98", "Ga119": "H122 1.83, Ga1 2.44, Ga4 2.45, Ga6 2.86", "O121": "H123 0.96, Ga3 1.81", "H122": "Ga6 1.69, Ga119 1.83"}, "bader_charges_e": {"Ga3": 1.74, "Ga119": 0.31, "O121": -1.25, "H122": -0.44, "sum over the atoms from the gas": -1.14}, "gap_eV": {"r²SCAN+rVV10": 1.05, "HSE06-D3(BJ)": 1.54}, "dipole_e_Å": 1.14, "other_bonds_since_the_reactants": "Ga6–H122 formed"}]}, "structures": {"about": "Positions in Å of the reacting groups and the atoms that hold them, with the vacuum along +z. The slab is periodic in its plane, so two bonded atoms may be printed a cell apart. The minima and saddles are r²SCAN+rVV10's.", "the path's start": "Ga1 3.68 0.02 16.53; Ga3 0.91 1.58 16.29; Ga4 6.39 1.59 16.53; Ga6 3.68 3.16 16.51; N13 1.84 -0.02 15.80; N15 -0.94 1.59 15.80; N17 1.84 3.20 15.78; Ga119 4.60 1.58 18.19; O121 1.00 1.75 18.29; H122 1.96 1.86 18.50; H123 0.58 2.62 18.50", "the saddle": "Ga1 3.66 -0.03 16.48; Ga3 0.94 1.60 16.40; Ga4 6.39 1.63 16.50; Ga6 3.64 3.13 16.44; N13 1.84 -0.01 15.80; N15 -0.91 1.59 15.83; N17 1.84 3.21 15.74; Ga119 4.60 1.43 18.18; O121 1.44 1.81 18.22; H122 2.80 2.25 18.05; H123 0.98 2.59 18.58", "the path's end": "Ga1 3.61 0.00 16.46; Ga3 0.90 1.58 16.48; Ga4 6.44 1.62 16.49; Ga6 3.66 3.15 16.37; N13 1.82 -0.01 15.79; N15 -0.94 1.59 15.81; N17 1.83 3.19 15.79; Ga119 4.74 1.26 18.22; O121 1.12 1.52 18.28; H122 3.88 2.86 18.02; H123 0.62 2.22 18.71"}, "run_times": ["relaxations with the learned potential PET-MAD and D3(BJ) (120 atoms): 30 s on 8 vCPUs (Intel Xeon).", "search for the step's paths with the learned potential PET-MAD and D3(BJ) (123 atoms): 3,271 s on 16 vCPUs (AMD EPYC).", "r²SCAN+rVV10 relaxation in our DFT code, with the learned potential PET-MAD choosing the steps, 2 runs (120 to 123 atoms): 110 to 118 s each on 16 vCPUs (AMD EPYC).", "r²SCAN+rVV10 single point in our DFT code, with a search for lower electronic states, 5 runs (120 to 123 atoms): 305 to 430 s each on 16 vCPUs (AMD EPYC, Intel Xeon).", "r²SCAN+rVV10 relaxation of a molecule in our DFT code, with the learned potential PET-MAD choosing the steps (3 atoms): 20 s on 8 vCPUs (AMD EPYC).", "r²SCAN+rVV10 single point of a molecule in our DFT code, with a search for lower electronic states (3 atoms): 17 s on 8 vCPUs (AMD EPYC).", "r²SCAN+rVV10 search for saddles and their ends in our DFT code, with the learned potential PET-MAD choosing the steps (123 atoms): 1,370 s on 16 vCPUs (AMD EPYC).", "rev-vdW-DF2 single point of a molecule in our DFT code, with a search for lower electronic states (3 atoms): 19 s on 8 vCPUs (AMD EPYC).", "RPBE single point of a molecule in our DFT code, with a search for lower electronic states (3 atoms): 12 s on 8 vCPUs (AMD EPYC).", "HSE06-D3(BJ) single point of a molecule in our DFT code, with a search for lower electronic states (3 atoms): 17 s on 8 vCPUs (AMD EPYC).", "rev-vdW-DF2 single point in our DFT code, with a search for lower electronic states (120 atoms): 223 s on 16 vCPUs (AMD EPYC).", "RPBE single point in our DFT code, with a search for lower electronic states (120 atoms): 200 s on 16 vCPUs (AMD EPYC).", "HSE06-D3(BJ) single point in our DFT code, with a search for lower electronic states (120 atoms): 27 s on one H200.", "rev-vdW-DF2 single points on 3 structures in our DFT code, with a search for lower electronic states (123 atoms): 710 s on 16 vCPUs (AMD EPYC).", "RPBE single points on 3 structures in our DFT code, with a search for lower electronic states (123 atoms): 556 s on 16 vCPUs (AMD EPYC).", "HSE06-D3(BJ) single points on 3 structures in our DFT code, with a search for lower electronic states (123 atoms): 83 s on one H200.", "r²SCAN+rVV10 force constants by finite differences in our DFT code, 4 runs (120 to 123 atoms): 1,064 to 1,454 s each on 16 vCPUs (AMD EPYC).", "r²SCAN+rVV10 force constants by finite differences in our DFT code (3 atoms): 47 s on 8 vCPUs (AMD EPYC)."]}